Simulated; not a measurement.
{"formula": "KMgMoCl6", "space_group": "P-31c", "property": "relaxed structure and formation energy", "method": {"name": "r²SCAN+U+rVV10 (U = 2.7 eV on Mo)", "program": "dft", "known_error": "On oxides and halides with a U in our tests, it missed measured formation enthalpies by 0.03 eV per atom and volumes by 2% on average. Its competing phases and elements may have used any of our builds. Put on one zero, their energies agreed within 0.13 meV per atom in nine of ten, but about one magnetic run in fifty ended in another state."}, "notes": ["A learned potential took the relaxation's first steps, and DFT finished it. No distortion of lower symmetry was looked for, except any that an order of spins or orbitals brings, so the crystal may be unstable against one.", "The hull is built from a list of measured and predicted phases of these elements, in the same method. Most of those were relaxed by a learned potential and then loosely by DFT, which in a few left the potential's cell as it was.", "The energies of the metals with a U, and of O₂, F₂ and Cl₂, each have a shift that is fitted to measured formation enthalpies.", "The formation energy is relative to bcc K, hcp Mg, Mo's fitted energy and Cl₂'s fitted energy.", "Our list of phases has no other structure of this formula, so none was compared.", "r²SCAN+U+rVV10 can choose the wrong magnetic order, or give one to a crystal that really has none."], "caution": "Some of these results are doubtful; see the notes after them.", "values": {"formation_energy_eV_per_atom": -1.815, "energy_above_hull_meV_per_atom": 3, "band_gap_eV": 3.92, "gap_is_direct": false, "least_direct_gap_eV": 3.94, "density_g_per_cm3": 2.54, "volume_Å3_per_atom": 26.98, "magnetic_order": "ferromagnetic", "kind_of_order_is_decided_in_this_method": false, "net_moment_μB_per_formula_unit": 3.0, "dimensions_of_bonding": 3, "is_polar": false, "nearest_neighbours_Å": {"Mo–Cl": 2.47, "Mg–Cl": 2.5, "K–Cl": 3.07}, "neighbours": {"K": "6 Cl at 3.07 Å [KCl₆ octahedron, angles 82 to 98°]", "Mg": "6 Cl at 2.50 Å [MgCl₆ octahedron, angles 83 to 95°]", "Mo": "6 Cl at 2.47 Å [MoCl₆ octahedron, angles 84 to 95°]", "Cl": "1 Mo at 2.47 Å, 1 Mg at 2.50 Å and 1 K at 3.07 Å"}, "shortest_distances_of_other_pairs_Å": {"Mg–Mo": 3.71}, "lowest_mixture_of_other_formulas": [{"formula": "KMgCl3", "space_group": "Pnma", "share_of_atoms": 0.556, "formation_energy_eV_per_atom": -2.224, "structure_is_from": "Alexandria"}, {"formula": "MoCl3", "space_group": "C2/m", "share_of_atoms": 0.444, "formation_energy_eV_per_atom": -1.308, "structure_is_from": "the Materials Project"}], "energy_above_that_mixture_meV_per_atom": 3}, "structure": {"cell": {"a": 6.42, "c": 13.605}, "sites": [["K", "2b", 0, 0, 0], ["Mg", "2c", "1/3", "2/3", 0.25], ["Mo", "2d", "2/3", "1/3", 0.25], ["Cl", "12i", 0.0028, 0.3657, 0.6464]], "relaxed_in": "r²SCAN+U+rVV10 (U = 2.7 eV on Mo)", "before_relaxation": {"source": "a calculated one from the Alexandria database", "space_group": "P-31c", "cell": {"a": 6.496, "c": 14.075}, "sites": [["K", "2b", 0, 0, 0], ["Mg", "2c", "1/3", "2/3", 0.25], ["Mo", "2d", "2/3", "1/3", 0.25], ["Cl", "12i", 0.007, 0.3715, 0.6498]]}}, "notes_on_the_results": {"notes": ["The lowest orders that were compared lie within 1 meV per magnetic atom of each other, so in this method the crystal would order only below about 10 K, if at all, unless other pairs of spins couple more strongly.", "Through its 6 Cl, Mg shares edges with 3 Mo. Through its 6 Cl, Mo shares edges with 3 Mg. That count leaves out K.", "The magnetic order is undecided, since the lowest states are too close to rank with confidence.", "Occupations of the d shells' natural orbitals, out of 1 for each spin, with U = 2.7 eV on Mo: Mo, majority 0.99 × 3, 0.35 × 2 and minority 0.28 × 2, 0.09 × 3.", "The band gap is indirect, from M to a point near k = (0.29, 0.24, 0.11). At their nearest, the two edges' k-points lie 0.26 Å⁻¹ apart. Both edges of the gap belong to the majority spin. The least direct gap within one spin lies at M. Here k is in the reciprocal axes of the conventional cell.", "The gap in r²SCAN+U+rVV10 may be too narrow, but a U on Mo or W can also open a gap in a crystal that is really a metal."]}, "run_times": {"relaxation_and_ground_state": ["The learned potential PET-MAD, first guess at the structure, which DFT may not use (18 atoms): 12 s on 4 vCPUs (AMD EPYC).", "r²SCAN+U+rVV10 single point, 3 runs (18 atoms, 32 k-points, spin-polarised): from 13 s to 25 s (light settings) on 4 vCPUs, summing to 63 s.", "r²SCAN+U+rVV10 single point, 6 runs (spin-polarised): from 11 s (36 atoms, 16 k-points, light settings) to 22 s (18 atoms, 108 k-points) on 16 vCPUs (Intel Xeon), summing to 1.8 min.", "r²SCAN+U+rVV10 relaxation (18 atoms, 32 k-points, spin-polarised, 6 steps): 27 s on 16 vCPUs (Intel Xeon).", "r²SCAN+U+rVV10 single point (18 atoms, 32 k-points, light settings): 30 s on 4 vCPUs (Intel Xeon).", "r²SCAN+U+rVV10 single point with band energies, 3 runs (18 atoms, 108 k-points, spin-polarised): from 20 s (bands at 41 k-points) to 29 s (bands at 43 k-points) on 16 vCPUs (Intel Xeon), summing to 71 s.", "Together these used 61 vCPU-minutes."]}}